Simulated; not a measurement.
{"formula": "BaPaO3", "space_group": "Pm-3m", "property": "altermagnetism and spin splitting", "method": {"name": "r²SCAN", "program": "dft", "known_error": "Its classing of a given order agreed with a second analysis for all 137 antiferromagnets in our tests, so it is as sure as the calculated order and structure."}, "notes": ["In the calculated order, spins are opposed in all of the Pa–Pa pairs at 4.49 Å and in none at 6.35 Å. The real crystal's pattern can be another.", "The values leave out spin–orbit coupling.", "The remaining notes are on the crystal's structure and ground state.", "A real form can lie above another if it is made at high pressure or temperature. DFT can also misrank two forms, as r²SCAN puts rutile above anatase, and hcp Co above bcc.", "Few compounds of Pa have been made, so a missing competing phase is likelier than usual.", "A partly filled 5f shell has several states in r²SCAN, and a calculation can end in one that is up to 0.1 eV per atom above the lowest, with another gap and another ranking of the magnetic orders.", "The moments on protactinium are the spins alone, without the orbital moment, which opposes the spin and is usually as large or larger. The real moments on protactinium, and their order, may be quite different, or they may vanish.", "r²SCAN puts the filled 5f levels of protactinium too high and the empty ones too low, so the real gap may be much wider than r²SCAN's, as it was by 1.5 to 2 eV in our tests of three dioxides.", "The ground state's two gaps alone don't show whether spin–orbit coupling has inverted the bands.", "With spin–orbit coupling a gap in r²SCAN is usually too narrow, unless the bands are inverted, so it needn't be nearer the real one than the gap without.", "r²SCAN can choose the wrong magnetic order, or give one to a crystal that really has none."], "caution": "The crystal's structure or ground state is in some doubt; see the notes after the results.", "structure": {"cell": {"a": 4.49}, "sites": [["Ba", "1a", 0, 0, 0], ["Pa", "1b", 0.5, 0.5, 0.5], ["O", "3c", 0, 0.5, 0.5]], "relaxed_in": "r²SCAN", "starting_structure": "a calculated one from the Materials Project"}, "values": {"is_altermagnet": false, "largest_spin_moment_within_a_sphere_μB": 0.73}, "ground_state": {"method": "r²SCAN", "program": "dft", "energy_above_hull_meV_per_atom": 57, "magnetic_order": "antiferromagnetic"}, "notes_on_the_results": {"notes": ["It isn't an altermagnet, since a translation takes one spin's atoms to the other's, which makes the two spins' bands the same at every k-point. None of the orders that were searched is one.", "The remaining notes are on the crystal's structure and ground state.", "The crystal lies 57 meV per atom above another structure of this formula, one built by analogy with a form of BaUO₃, in space group Pnma."]}}